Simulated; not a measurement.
{"material": "amorphous Si₀.₆Al₀.₄N₁.₂ on Ga₂AsSb", "family": "amorphous insulators on silicon, germanium and other cubic channels", "design": {"channel": "Ga2AsSb", "host": "Si", "guest": "Al", "share": 0.4, "nitrogen": 1}, "what": "one cell of amorphous Si₀.₆Al₀.₄N₁.₂", "formula": "Al24N72Si36", "method": "Quenched from the melt with the learned potential PET-MAD, which also gave the vibrations, and relaxed with its cell in r²SCAN (our DFT code). The gap with vibrations is from one snapshot, so its difference from the gap at rest is noisy. A gap is at Γ. It passes over one filled level for every 20 anions, and up to as many empty ones that are spread over fewer than ten atoms. The optical permittivity is from r²SCAN in VASP.", "check_against_measurements": {"summary": "This method failed its check, against internal photoemission from one group on 12 channels and photoemission from seven groups on silicon. Between channels, a change in the insulator's conduction edge over the channel's valence edge was 0.68 eV off (root mean square), where 0.5 was allowed and predicting no change gives 0.70. A change of insulator was 0.69 eV off for electrons, against 0.64, and 0.87 for holes, against 0.92. Without silica, both were about twice as far off as predicting no change. Against internal photoemission, the conduction edges of insulators other than silica lay 0.5 eV too low on silicon, on average, and 0.5 eV too high on germanium. Barriers for holes were 0.7 eV too high on average, and Al₂O₃'s and HfO₂'s on silicon 0.9 to 2.3 eV too high. Nine of the alloy channels weren't compared, SiGe among them. The channel's gap, which the barrier for electrons subtracts, is unchecked, as are the density, the permittivity and the bonds.", "properties": {}}, "caveats": ["By our own rule, a cell is partly crystallised if its cations' strongest Bragg peak is over half a perfect crystal's. Glassy ones have 0.15 to 0.4 of it, and some lie between.", "The hybrid's gaps of these glasses can miss those of real films by about 2 eV either way. Silica's is 9.9 eV against a measured 8.9 (Afanas'ev and Stesmans, 2000)."], "quench_ps": 14.1, "partly_crystallised": false, "density_g_cm3": 2.793, "optical_permittivity_zz": 3.951, "gap_ev": {"r2scan": 3.06, "hse06": 3.902, "dielectric_dependent_pbe0": 4.667, "dielectric_dependent_pbe0_with_vibrations": 4.301}, "cations": {"Al": {"anions_around": 3.958, "median_bond_angstrom": 1.887}, "Si": {"anions_around": 4.0, "median_bond_angstrom": 1.736}}, "largest_force_left_ev_angstrom": 0.029, "structure_from_learned_potential": {"lattice_angstrom": [[11.644, 0.0, 0.0], [0.0, 11.644, 0.0], [0.0, 0.0, 11.644]], "sites_fractional": [["Si", 0.6926, 0.5724, 0.5993], ["N", 0.973, 0.3502, 0.7515], ["Si", 0.8757, 0.4372, 0.4224], ["Si", 0.9221, 0.7717, 0.8799], ["N", 0.2099, 0.5691, 0.0063], ["N", 0.7154, 0.3849, 0.8899], ["Al", 0.6169, 0.3991, 0.3981], ["N", 0.8577, 0.1394, 0.3094], ["N", 0.2542, 0.9271, 0.9088], ["N", 0.589, 0.7231, 0.2022], ["Si", 0.2296, 0.4846, 0.5255], ["Si", 0.5278, 0.1079, 0.8691], ["Al", 0.2322, 0.834, 0.3321], ["N", 0.5495, 0.6085, 0.5767], ["N", 0.2223, 0.3575, 0.8108], ["N", 0.0048, 0.6012, 0.1514], ["Si", 0.8568, 0.7723, 0.6053], ["Al", 0.788, 0.07, 0.9377], ["N", 0.4547, 0.0688, 0.4844], ["N", 0.5058, 0.1612, 0.2533], ["Si", 0.1466, 0.8659, 0.8245], ["Si", 0.1227, 0.1148, 0.0731], ["Si", 0.4377, 0.3653, 0.5896], ["N", 0.3196, 0.8336, 0.4695], ["Si", 0.2729, 0.2643, 0.9191], ["Si", 0.4234, 0.4143, 0.0824], ["Al", 0.0133, 0.307, 0.6051], ["N", 0.4694, 0.3454, 0.4446], ["N", 0.5401, 0.3256, 0.0524], ["N", 0.9128, 0.1777, 0.9056], ["Si", 0.1681, 0.3309, 0.3177], ["Si", 0.7663, 0.4115, 0.1772], ["N", 0.7128, 0.955, 0.3154], ["N", 0.3539, 0.4909, 0.6059], ["Si", 0.3449, 0.9803, 0.4638], ["N", 0.0837, 0.0108, 0.5014], ["N", 0.786, 0.0339, 0.7716], ["N", 0.7397, 0.2536, 0.7028], ["N", 0.1576, 0.1723, 0.9406], ["Si", 0.056, 0.652, 0.4548], ["N", 0.4252, 0.3864, 0.2237], ["N", 0.1482, 0.3808, 0.5876], ["N", 0.9194, 0.8045, 0.1404], ["N", 0.4216, 0.559, 0.8123], ["N", 0.3847, 0.1737, 0.8912], ["Si", 0.6151, 0.6228, 0.1068], ["Al", 0.3511, 0.1104, 0.2367], ["Si", 0.7247, 0.9382, 0.4657], ["N", 0.2931, 0.3604, 0.0293], ["N", 0.8844, 0.6392, 0.9329], ["Si", 0.8995, 0.9497, 0.7814], ["Al", 0.0052, 0.8761, 0.4679], ["Al", 0.2685, 0.5214, 0.8487], ["N", 0.6684, 0.257, 0.4504], ["Al", 0.7483, 0.5549, 0.8817], ["Al", 0.1115, 0.6636, 0.6696], ["Si", 0.3116, 0.8344, 0.6181], ["N", 0.0658, 0.9808, 0.0841], ["N", 0.4515, 0.5581, 0.0684], ["Si", 0.9582, 0.2347, 0.2637], ["N", 0.7375, 0.5064, 0.7209], ["Si", 0.67, 0.2891, 0.9931], ["N", 0.8885, 0.9114, 0.927], ["N", 0.6044, 0.8448, 0.4659], ["N", 0.0271, 0.2077, 0.1376], ["Al", 0.0517, 0.1463, 0.8264], ["Al", 0.7301, 0.3379, 0.5693], ["N", 0.2492, 0.4324, 0.3905], ["N", 0.1741, 0.6158, 0.5297], ["N", 0.9856, 0.5361, 0.3906], ["Al", 0.2044, 0.9062, 0.071], ["Al", 0.423, 0.1074, 0.6351], ["N", 0.3557, 0.2514, 0.6346], ["Al", 0.0532, 0.7459, 0.2019], ["Al", 0.3143, 0.6722, 0.076], ["N", 0.2914, 0.9945, 0.6247], ["N", 0.6494, 0.3736, 0.2512], ["N", 0.6258, 0.6326, 0.9521], ["N", 0.2772, 0.2301, 0.3166], ["N", 0.7239, 0.7141, 0.6127], ["N", 0.4708, 0.9831, 0.9249], ["Si", 0.7861, 0.0423, 0.2313], ["Si", 0.166, 0.4373, 0.0626], ["N", 0.986, 0.7103, 0.5706], ["Si", 0.4362, 0.5984, 0.6701], ["N", 0.554, 0.0946, 0.7236], ["Al", 0.4044, 0.855, 0.8676], ["Al", 0.0622, 0.6132, 0.945], ["N", 0.3951, 0.7379, 0.9599], ["Si", 0.3392, 0.047, 0.9559], ["Si", 0.0082, 0.4952, 0.2464], ["Si", 0.2231, 0.2905, 0.6728], ["N", 0.7307, 0.0628, 0.5421], ["Al", 0.6215, 0.8238, 0.306], ["N", 0.2023, 0.7913, 0.7078], ["N", 0.65, 0.1547, 0.9388], ["Al", 0.1554, 0.1101, 0.3906], ["Al", 0.7997, 0.1751, 0.4506], ["N", 0.2788, 0.0606, 0.0977], ["Al", 0.8656, 0.6579, 0.0983], ["Si", 0.6601, 0.3821, 0.7539], ["Al", 0.5385, 0.1761, 0.4104], ["N", 0.0467, 0.4091, 0.9732], ["N", 0.8529, 0.8725, 0.4982], ["N", 0.0791, 0.7733, 0.3627], ["N", 0.2662, 0.0019, 0.3355], ["Si", 0.481, 0.6246, 0.9328], ["Si", 0.5805, 0.7545, 0.577], ["N", 0.4414, 0.7717, 0.6735], ["Si", 0.9264, 0.9299, 0.0701], ["N", 0.7934, 0.3065, 0.079], ["N", 0.2226, 0.7802, 0.1711], ["N", 0.7489, 0.5522, 0.1337], ["N", 0.8928, 0.3889, 0.2698], ["N", 0.8157, 0.0272, 0.0951], ["Si", 0.697, 0.1053, 0.6806], ["N", 0.89, 0.8104, 0.7417], ["N", 0.0576, 0.9837, 0.7625], ["N", 0.0631, 0.2401, 0.3665], ["Al", 0.8462, 0.2856, 0.8118], ["N", 0.0693, 0.7708, 0.9048], ["N", 0.5656, 0.3785, 0.6496], ["Al", 0.945, 0.2811, 0.024], ["Si", 0.3638, 0.3539, 0.3469], ["Si", 0.0749, 0.4169, 0.8249], ["N", 0.739, 0.4856, 0.478], ["N", 0.1149, 0.5575, 0.793], ["Si", 0.5402, 0.2919, 0.1982], ["Si", 0.1385, 0.0362, 0.6347], ["N", 0.1203, 0.1786, 0.6767], ["N", 0.1261, 0.417, 0.2045], ["N", 0.8861, 0.315, 0.5099]]}, "structure_after_r2scan": {"lattice_angstrom": [[11.437, -0.172, 0.182], [-0.172, 11.738, -0.159], [0.182, -0.159, 11.82]], "sites_fractional": [["Si", 0.6956, 0.5665, 0.6004], ["N", 0.9662, 0.3584, 0.7521], ["Si", 0.8809, 0.4313, 0.4254], ["Si", 0.9193, 0.7694, 0.8793], ["N", 0.2077, 0.5741, 0.0025], ["N", 0.7181, 0.3852, 0.8869], ["Al", 0.6238, 0.3939, 0.4036], ["N", 0.8546, 0.1405, 0.3049], ["N", 0.25, 0.9304, 0.9131], ["N", 0.5857, 0.7267, 0.1967], ["Si", 0.2296, 0.4818, 0.5269], ["Si", 0.5275, 0.1142, 0.8697], ["Al", 0.2338, 0.8379, 0.3298], ["N", 0.5527, 0.5924, 0.5692], ["N", 0.2214, 0.3585, 0.8103], ["N", 0.9988, 0.6022, 0.1623], ["Si", 0.858, 0.767, 0.6076], ["Al", 0.7867, 0.0709, 0.9398], ["N", 0.4577, 0.0693, 0.4826], ["N", 0.5058, 0.1645, 0.2495], ["Si", 0.1481, 0.8674, 0.8203], ["Si", 0.1202, 0.1186, 0.0747], ["Si", 0.4389, 0.3626, 0.5911], ["N", 0.3169, 0.8378, 0.464], ["Si", 0.2745, 0.272, 0.9159], ["Si", 0.4231, 0.4173, 0.0852], ["Al", 0.0074, 0.3087, 0.6099], ["N", 0.4704, 0.3455, 0.4455], ["N", 0.5414, 0.3305, 0.055], ["N", 0.9157, 0.1787, 0.905], ["Si", 0.1692, 0.3358, 0.3119], ["Si", 0.7648, 0.4152, 0.179], ["N", 0.7209, 0.9477, 0.3195], ["N", 0.3517, 0.4848, 0.6099], ["Si", 0.3416, 0.9836, 0.4636], ["N", 0.0841, 0.0208, 0.5015], ["N", 0.7874, 0.0325, 0.7732], ["N", 0.7421, 0.2498, 0.7016], ["N", 0.1681, 0.1632, 0.9396], ["Si", 0.0588, 0.6505, 0.4612], ["N", 0.4222, 0.3878, 0.2236], ["N", 0.1494, 0.373, 0.5862], ["N", 0.9184, 0.8042, 0.1388], ["N", 0.426, 0.564, 0.8085], ["N", 0.3885, 0.1848, 0.8887], ["Si", 0.6123, 0.6224, 0.1048], ["Al", 0.3498, 0.1126, 0.2362], ["Si", 0.73, 0.931, 0.4681], ["N", 0.2923, 0.3669, 0.0266], ["N", 0.888, 0.6365, 0.9346], ["Si", 0.8958, 0.9443, 0.7845], ["Al", 0.0085, 0.885, 0.4632], ["Al", 0.2716, 0.5221, 0.8446], ["N", 0.6689, 0.2504, 0.4493], ["Al", 0.7511, 0.553, 0.8801], ["Al", 0.1111, 0.66, 0.6722], ["Si", 0.3138, 0.8286, 0.6101], ["N", 0.0589, 0.9857, 0.0839], ["N", 0.4506, 0.5608, 0.067], ["Si", 0.9556, 0.2381, 0.2591], ["N", 0.7351, 0.5093, 0.7233], ["Si", 0.6717, 0.2945, 0.9921], ["N", 0.8848, 0.908, 0.9277], ["N", 0.609, 0.8338, 0.4634], ["N", 0.0249, 0.2147, 0.1318], ["Al", 0.0558, 0.1367, 0.8305], ["Al", 0.7279, 0.3291, 0.5693], ["N", 0.2499, 0.4357, 0.3903], ["N", 0.1782, 0.6137, 0.5326], ["N", 0.9925, 0.5318, 0.3945], ["Al", 0.1981, 0.9125, 0.0745], ["Al", 0.4261, 0.1064, 0.6339], ["N", 0.3557, 0.2475, 0.6347], ["Al", 0.0482, 0.747, 0.2071], ["Al", 0.3129, 0.6763, 0.0758], ["N", 0.2908, 0.9933, 0.6218], ["N", 0.6487, 0.3737, 0.2565], ["N", 0.631, 0.6318, 0.9529], ["N", 0.2771, 0.2329, 0.319], ["N", 0.7218, 0.7095, 0.6099], ["N", 0.4645, 0.0002, 0.9376], ["Si", 0.7832, 0.0392, 0.2315], ["Si", 0.1643, 0.4436, 0.0601], ["N", 0.9824, 0.6946, 0.5794], ["Si", 0.4366, 0.5974, 0.6651], ["N", 0.5533, 0.0906, 0.7258], ["Al", 0.4007, 0.8683, 0.8984], ["Al", 0.0654, 0.6203, 0.9367], ["N", 0.402, 0.7395, 0.9624], ["Si", 0.3259, 0.0645, 0.9552], ["Si", 0.0093, 0.4969, 0.2502], ["Si", 0.2219, 0.2894, 0.6731], ["N", 0.7365, 0.0576, 0.5439], ["Al", 0.624, 0.8182, 0.3065], ["N", 0.2035, 0.7911, 0.7051], ["N", 0.6536, 0.1606, 0.9355], ["Al", 0.1581, 0.1215, 0.3899], ["Al", 0.8004, 0.1702, 0.4498], ["N", 0.2719, 0.0693, 0.1004], ["Al", 0.8656, 0.6555, 0.0992], ["Si", 0.6636, 0.3808, 0.7531], ["Al", 0.5357, 0.177, 0.4043], ["N", 0.0468, 0.4073, 0.9726], ["N", 0.8578, 0.8663, 0.5037], ["N", 0.079, 0.7718, 0.368], ["N", 0.2667, 0.0053, 0.3361], ["Si", 0.4855, 0.6262, 0.9301], ["Si", 0.5797, 0.7399, 0.5668], ["N", 0.4401, 0.7553, 0.6478], ["Si", 0.9195, 0.9277, 0.0692], ["N", 0.7926, 0.3128, 0.0773], ["N", 0.219, 0.7876, 0.1689], ["N", 0.7437, 0.5519, 0.1346], ["N", 0.8918, 0.3889, 0.2708], ["N", 0.8072, 0.0237, 0.0946], ["Si", 0.7003, 0.1007, 0.6821], ["N", 0.8823, 0.8056, 0.7452], ["N", 0.0583, 0.9799, 0.762], ["N", 0.0609, 0.2431, 0.3565], ["Al", 0.8446, 0.2797, 0.8135], ["N", 0.0683, 0.7724, 0.8979], ["N", 0.5688, 0.3692, 0.6503], ["Al", 0.9441, 0.2845, 0.0224], ["Si", 0.3659, 0.3568, 0.3501], ["Si", 0.0727, 0.4175, 0.8261], ["N", 0.745, 0.478, 0.4825], ["N", 0.1184, 0.5562, 0.7927], ["Si", 0.5385, 0.296, 0.1975], ["Si", 0.1387, 0.0378, 0.6343], ["N", 0.1177, 0.1771, 0.6846], ["N", 0.1304, 0.4238, 0.2027], ["N", 0.888, 0.3104, 0.509]]}, "run_times": ["r²SCAN and HSE06 on the channel's crystal in our DFT code (8 atoms): 91 s on 16 vCPUs (AMD EPYC).", "melt, quench and vibrations of the glass with PET-MAD, 6 runs (132 atoms): 2,128 to 2,859 s each on 4 vCPUs (AMD EPYC).", "r²SCAN relaxation of the glass in our DFT code, 6 runs (132 atoms): 145 to 733 s each on 16 vCPUs (AMD EPYC, Intel Xeon).", "levels of the glass in our DFT code, once with HSE06 and twice with dielectric-dependent PBE0, 6 runs (132 atoms): 149 to 618 s each on 16 vCPUs (AMD EPYC, Intel Xeon).", "melt and quench of the insulator on the channel with PET-MAD, 10 runs (294 atoms): 868 to 2,334 s each on 16 vCPUs (AMD EPYC, Intel Xeon).", "r²SCAN relaxation of the stack in our DFT code, 10 runs (294 atoms): 242 to 517 s each on 16 vCPUs (Intel Xeon)."]}